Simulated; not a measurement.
{"formula": "Mo2CrB2", "space_group": "P4/mbm", "property": "surface energy and work function", "of": {"face": "(1 1 0)", "terminations": ["half a plane of Mo, with 2 Cr at 0.59 Å beneath it as cut", "half a plane of Mo, with B at 0.53 Å beneath it as cut"]}, "method": {"name": "r²SCAN on a slab", "program": "dft"}, "notes": ["The cut leaves half of one plane on each side, and a face that ends in a whole plane can have very different values.", "The slab's two sides differ, so its energy and stress are their means, and any pair of numbers is in the order of the terminations.", "The slab is bare and stoichiometric. A learned potential (PET-OMat) chose its cut and starting positions, from which r²SCAN relaxed it, with its middle held.", "The remaining notes are on the crystal's structure and ground state.", "r²SCAN can give a metal moments that are too large, or that the real one lacks, and can choose the wrong order."], "caution": "Some of these results are doubtful; see the notes after them.", "values": {"mean_surface_energy_J_per_m2": null, "work_function_eV": null}, "structure": {"cell": {"a": 5.829, "c": 3.107}, "sites": [["Mo", "4g", 0.1775, 0.6775, 0], ["Cr", "2b", 0, 0, 0.5], ["B", "4h", 0.3866, 0.8866, 0.5]], "relaxed_in": "r²SCAN", "starting_structure": "a calculated one from the Materials Project", "slab": {"atoms": 60, "thickness_A": 12.4, "surface_cell": {"a": 3.11, "b": 16.49, "gamma": 90.0}}}, "ground_state": {"method": "r²SCAN", "program": "dft", "energy_above_hull_meV_per_atom": 0, "magnetic_order": "antiferromagnetic"}, "notes_on_the_results": {"notes": ["Those differ slightly, which adds to the error of any difference between the runs, and can by itself fail a check.", "The slab, or the cell that it's set against, may not have kept the crystal's state of spins and orbitals. So its figures are unreliable, and none is given as a value.", "The cut breaks 23.4 Mo–Cr (2.65 Å), 19.5 Mo–B (2.32 to 2.33 Å), 17.6 Mo–Mo (2.93 to 3.04 Å) and 15.6 Cr–B (2.34 to 2.35 Å) bonds per nm², for the two new faces together."], "on_the_method": {"known_error": "None applies, since it gives no value."}}, "run_times": {"this_property": ["The learned potential PET-OMat, first guess at the structure, which DFT may not use (20 atoms): 11 s on 4 vCPUs (AMD EPYC).", "The learned potential PET-OMat, screening and relaxations of candidate slabs, 4 runs: from 33 s (at most 96 atoms, 1 face) to 1.9 min (at most 145 atoms, 6 faces) on 16 vCPUs, summing to 4.6 min.", "r²SCAN relaxation in a fixed cell, 4 runs (spin-polarised, cell with vacuum): from 1.8 min (20 atoms, 84 k-points, 5 steps) to 8.0 min (60 atoms, 36 k-points, 8 steps) on 16 vCPUs, summing to 24 min.", "r²SCAN single point, 9 runs (spin-polarised): from 55 s (20 atoms, 1,085 k-points) to 24 min (60 atoms, 72 k-points, cell with vacuum) on 16 vCPUs, summing to 47 min.", "r²SCAN relaxation in a fixed cell, with its SCF unconverged (40 atoms, 48 k-points, spin-polarised, cell with vacuum): 15 min on 16 vCPUs (AMD EPYC).", "r²SCAN relaxation in a fixed cell (40 atoms, 48 k-points, spin-polarised, cell with vacuum, 4 steps): 63 min on 32 vCPUs (Intel Xeon).", "Together these used 58 vCPU-hours.", "These runs were for 5 cuts of its faces together."]}}